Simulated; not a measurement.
{"formula": "AcOCl", "space_group": "P4/nmm", "property": "Seebeck coefficient against doping and temperature", "of": {"carriers": "electrons"}, "method": {"name": "Boltzmann equation at a constant relaxation time, on r²SCAN's bands with spin–orbit coupling", "program": "The DFT code and BoltzTraP2 26.3.1", "known_error": "In our only tests with gaps over 1 eV in r²SCAN, on three oxides and TiCoSb, whose gaps reach 2.2 eV, it fell short of all 14 measured coefficients, typically by a third."}, "notes": ["BoltzTraP2 interpolated the bands from 186 k-points that symmetry leaves distinct, and misses further points near the edges by about 1 meV.", "Each mass is that of one parabolic band with as many electrons and the same conductivity or Seebeck coefficient.", "The values without an axis are for grains of all orientations side by side.", "While one sign of carrier conducts, the coefficient depends on how the relaxation time changes with energy, and not on its length. The second set of values has scattering in proportion to the density of states, which in doped crystals missed measurements by more, nearly always falling short, and sometimes had the wrong sign.", "The highest power factor is sought among the dopings of 10¹⁷ to 10²¹ per cm³ that give the coefficient the carriers' own sign, and leave the Fermi level within 0.5 eV of the gap.", "Doping only moves the Fermi level in the static crystal's bands, which is crude at 10²¹ per cm³. Phonon drag and polarons are left out, and whether the crystal can be so doped or so heated isn't calculated.", "The remaining notes are on the crystal's structure and ground state.", "The gap in r²SCAN is typically 20 to 30% too narrow, by our tests."], "caution": "Some of these results are doubtful; see the notes after them.", "structure": {"origin_choice": 2, "cell": {"a": 4.258, "c": 7.138}, "sites": [["Ac", "2c", 0.25, 0.25, 0.1775], ["O", "2a", 0.75, 0.25, 0], ["Cl", "2c", 0.25, 0.25, 0.632]], "relaxed_in": "r²SCAN", "starting_structure": "a measured one from the Crystallography Open Database"}, "values": {"net_doping_per_cm3": [1e+18, 1e+19, 1e+20, 1e+21], "seebeck_coefficient_microvolt_per_K": {"300 K": [-414, -222, -73, null], "600 K": [-504, -308, -131, null], "900 K": [-557, -360, -174, null]}, "seebeck_coefficient_with_scattering_by_density_of_states_microvolt_per_K": {"300 K": [-366, -180, -50, null], "600 K": [-457, -263, -96, null], "900 K": [-509, -313, -133, null]}, "seebeck_coefficient_by_axis_microvolt_per_K": {"a": {"300 K": [-414, -223, -73, null], "600 K": [-504, -308, -132, null], "900 K": [-557, -360, -174, null]}, "c": {"300 K": [-414, -222, -73, null], "600 K": [-504, -308, -131, null], "900 K": [-556, -359, -173, null]}}, "conductivity_over_relaxation_time_1e18_per_ohm_m_s": {"300 K": [0.053, 0.53, 5.2, null], "600 K": [0.052, 0.52, 5.1, null], "900 K": [0.051, 0.51, 5.0, null]}, "conductivity_over_relaxation_time_by_axis_1e18_per_ohm_m_s": {"a": {"300 K": [0.061, 0.61, 6.0, null], "600 K": [0.06, 0.6, 5.9, null], "900 K": [0.059, 0.59, 5.8, null]}, "c": {"300 K": [0.037, 0.37, 3.6, null], "600 K": [0.036, 0.36, 3.6, null], "900 K": [0.036, 0.36, 3.5, null]}}, "fermi_level_above_the_conduction_band_bottom_eV": {"300 K": [-0.06, 0.01, 0.14, null], "600 K": [-0.17, -0.05, 0.12, null], "900 K": [-0.31, -0.12, 0.1, null]}, "conductivity_mass_in_electron_masses": {"300 K": [0.53, 0.53, 0.54, null], "600 K": [0.54, 0.54, 0.55, null], "900 K": [0.55, 0.55, 0.56, null]}, "seebeck_mass_in_electron_masses": {"300 K": [0.54, 0.54, 0.55, null], "600 K": [0.54, 0.54, 0.55, null], "900 K": [0.55, 0.55, 0.55, null]}, "highest_power_factor_over_relaxation_time_1e10_W_per_m_K2_s": {"300 K": 3.2, "600 K": 8.8, "900 K": 16}, "doping_at_that_power_factor_per_cm3": {"300 K": 4e+19, "600 K": 1e+20, "900 K": 2e+20}, "seebeck_coefficient_at_that_power_factor_microvolt_per_K": {"300 K": -130, "600 K": -131, "900 K": -134}, "gap_of_these_bands_eV": 4.82}, "ground_state": {"method": "r²SCAN", "program": "dft", "energy_above_hull_meV_per_atom": 0, "magnetic_order": "none"}, "notes_on_the_results": {"notes": ["The bands have a gap of 4.82 eV, against a gap of 4.84 eV without spin–orbit coupling. r²SCAN puts empty f bands too low and filled ones too high, so these results would be unreliable if the narrow f bands of Ac lay near a band edge, which this calculation doesn't tell.", "Within 0.3 eV of their bottom, the conduction bands have minima at Γ (one valley).", "A null Seebeck coefficient at one doping is where the Fermi level would lie over 0.5 eV beyond the gap, which wasn't calculated."]}, "run_times": {"this_property": ["r²SCAN+SOC single point with band energies, 2 runs (6 atoms, 64 k-points): 29 s (bands at 19 k-points) and 43 s (bands at 40 k-points) on 4 vCPUs (AMD EPYC).", "r²SCAN+SOC single point with band energies (6 atoms, 64 k-points, bands at 163 k-points): 35 s on 16 vCPUs (AMD EPYC).", "BoltzTraP2, band interpolation and Boltzmann transport (6 atoms, 8 bands, 186 irreducible k-points): 5 s on 4 vCPUs (AMD EPYC).", "BoltzTraP2, band interpolation and search for valleys (6 atoms, 8 bands, 186 irreducible k-points): 3 s on 4 vCPUs (AMD EPYC).", "Together these used 15 vCPU-minutes."]}}